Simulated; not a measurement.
{"formula": "Tl5SbO5", "space_group": "Cmc2_1", "property": "effective masses", "method": {"name": "r²SCAN without spin–orbit coupling or phonons, as the bare bands' conductivity masses, averaged over each edge's carriers at 300 K", "program": "The DFT code and BoltzTraP2 26.3.1", "known_error": "In our tests against HSE06 with spin–orbit coupling, r²SCAN's mean masses were 8% off for the electrons of 12 semiconductors and 13% off for the holes of nine, which were mostly too light."}, "notes": ["A carrier's mass is the harmonic mean over directions.", "The distance to the next band is the least at one k-point, among the states within 0.1 eV of the edge.", "Spin–orbit coupling on its heavy atoms can change the masses markedly.", "Coordinates of k are in the reciprocal axes of the conventional cell.", "The remaining notes are on the crystal's structure and ground state.", "The gap in r²SCAN is typically 20 to 30% too narrow, by our tests."], "values": {"electron_mass_mₑ": 0.87, "electron_masses_by_direction_mₑ": {"along a": 0.66, "along b": 0.75, "along c": 1.6}, "electron_density_of_states_mass_mₑ": 0.95, "effective_density_of_conduction_states_at_300_K_per_cm3": 2.3e+19, "conduction_bottom_at": "zone-boundary point k = (0, 1, 0)", "distance_to_the_next_conduction_band_eV": 0.04, "hole_mass_mₑ": 2.4, "hole_masses_by_direction_mₑ": {"along a": 1.7, "along c": 2.8, "along b": 3.4}, "hole_density_of_states_mass_mₑ": 3.0, "effective_density_of_valence_states_at_300_K_per_cm3": 1.3e+20, "valence_top_at": "zone-boundary point k = (0, 1, 0)", "distance_to_the_next_valence_band_eV": 0.0}, "structure": {"cell": {"a": 10.877, "b": 11.979, "c": 13.761}, "sites": [["Tl", "4a", 0, 0.0231, 0], ["Tl", "4a", 0, 0.2397, 0.8401], ["Tl", "8b", 0.1631, 0.0258, 0.2449], ["Tl", "8b", 0.1623, 0.2621, 0.6062], ["Tl", "8b", 0.1604, 0.4619, 0.9872], ["Tl", "8b", 0.164, 0.3014, 0.3512], ["Sb", "4a", 0, 0.2579, 0.1352], ["Sb", "4a", 0, 0.4919, 0.7193], ["O", "4a", 0, 0.1978, 0.2711], ["O", "4a", 0, 0.3227, 0.0025], ["O", "4a", 0, 0.4368, 0.5835], ["O", "4a", 0, 0.4471, 0.3535], ["O", "8b", 0.1207, 0.3804, 0.18], ["O", "8b", 0.133, 0.3844, 0.752], ["O", "8b", 0.1313, 0.1496, 0.1016]], "relaxed_in": "r²SCAN", "starting_structure": "a measured one from the Crystallography Open Database"}, "ground_state": {"method": "r²SCAN", "program": "dft", "energy_above_hull_meV_per_atom": 0, "magnetic_order": "none"}, "run_times": {"this_property": ["r²SCAN single point with band energies, 6 runs (44 atoms, 16 k-points): from 31 s (bands at 18 k-points) to 4.1 min (bands at 320 k-points) on 16 vCPUs (AMD EPYC), summing to 14 min.", "BoltzTraP2, band interpolation and Boltzmann transport (44 atoms, 8 bands, 453 irreducible k-points): 9 s on 4 vCPUs (AMD EPYC).", "Together these used 3.7 vCPU-hours."]}}